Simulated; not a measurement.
{"formula": "BaGa2Ge2O8", "space_group": "P2_1/c", "property": "orbital make-up of the electronic states", "method": {"name": "r²SCAN, with Löwdin's projections of the states", "program": "our DFT code", "known_error": "In our tests on 61 crystals, our DFT code and VASP agreed within 0.05 eV on a centre and 1 point on a share nine times in ten, but another choice of orbitals often changes a share by 10 to 60% of itself, and typically moves a centre by 0.1 eV, or by 0.3 for an early metal's d and 0.7 for a metal's p."}, "notes": ["Our DFT code projects the states on free atoms' orbitals, made orthogonal by Löwdin's method, and our own script averages over energy, so counts and shares are approximate.", "A shell's centre is the mean energy of the middle 80% of its filled states, over all its element's atoms, and its marks are the means around their 10% and 90% points. Its count includes its share of the bonds, so a formally empty shell has one too.", "What a shell has below the lowest energy that is counted, as in the 2s bands of N, O and F, is left out, so its count can be short.", "Energies are from the valence-band top, and states are counted down to −12 eV, or −17 for Ba 5p, Ga 4s and Ge 4s. A shell may have gaps between its marks, so its centre is a mean and needn't be a level. Weight in a distant band can pull a mark far out, and the centre too.", "The shares of the highest filled and the lowest empty state are means over any states that are degenerate with them. Those within 0.3 eV can differ, since a flatter band nearby can outweigh that state.", "The empty d shell of Ba is projected on for the shares, and not for the counts.", "The d shell of Ba is wide enough to take in part of the neighbours' states, so its weight in the filled states can be too high.", "These states are calculated without spin–orbit coupling, which would split Ba 5p.", "The remaining notes are on the crystal's structure and ground state.", "The gap in r²SCAN is typically 20 to 30% too narrow, by our tests."], "caution": "Some of these results are doubtful; see the notes after them.", "values": {"filled_shells": {"Ba 5p": {"electrons_per_atom": 5.9, "centre_eV": -9.77, "lower_mark_eV": -9.8, "upper_mark_eV": -8.9}, "Ga 4s": {"electrons_per_atom": 0.5, "centre_eV": -5.37, "lower_mark_eV": -7.1, "upper_mark_eV": -2.9}, "Ga 4p": {"electrons_per_atom": 0.8, "centre_eV": -2.9, "lower_mark_eV": -5.2, "upper_mark_eV": -1.3}, "Ge 4s": {"electrons_per_atom": 0.5, "centre_eV": -6.51, "lower_mark_eV": -8.5, "upper_mark_eV": -4.5}, "Ge 4p": {"electrons_per_atom": 1.0, "centre_eV": -3.32, "lower_mark_eV": -4.9, "upper_mark_eV": -1.7}, "O 2p": {"electrons_per_atom": 5.0, "centre_eV": -1.74, "lower_mark_eV": -5.0, "upper_mark_eV": -0.3}}, "shares_within_0.3_eV_of_the_valence_band_top_percent": {"O 2p": 97, "the rest": 2}, "shares_within_0.3_eV_of_the_conduction_band_bottom_percent": {"Ga 4s": 17, "Ge 4s": 13, "O 2p": 11, "Ga 4p": 1, "Ge 4p": 1, "the rest": 57}, "shares_of_the_highest_filled_state_percent": {"O 2p": 98, "the rest": 2}, "shares_of_the_lowest_empty_state_percent": {"Ga 4s": 16, "Ge 4s": 13, "O 2p": 9, "the rest": 62}}, "structure": {"cell": {"a": 8.794, "b": 9.954, "c": 9.372, "beta": 90.32}, "sites": [["Ba", "4e", 0.2499, 0.0879, 0.1087], ["Ga", "4e", 0.0712, 0.6919, 0.0615], ["Ga", "4e", 0.4328, 0.0798, 0.7288], ["Ge", "4e", 0.0628, 0.0835, 0.7355], ["Ge", "4e", 0.4386, 0.6961, 0.065], ["O", "4e", 0.006, 0.0771, 0.3027], ["O", "4e", 0.0587, 0.6336, 0.6257], ["O", "4e", 0.0629, 0.1916, 0.5898], ["O", "4e", 0.2447, 0.0879, 0.8137], ["O", "4e", 0.2609, 0.6433, 0.0065], ["O", "4e", 0.4297, 0.1906, 0.5746], ["O", "4e", 0.4411, 0.6363, 0.624], ["O", "4e", 0.4928, 0.0896, 0.2992]], "relaxed_in": "r²SCAN", "starting_structure": "a measured one from the Crystallography Open Database"}, "ground_state": {"method": "r²SCAN", "program": "our DFT code", "energy_above_hull_meV_per_atom": 0, "magnetic_order": "none"}, "notes_on_the_results": {"notes": ["The highest energy at which Ba 5p holds most of the states is −9.66 eV, and the next band begins 2.10 eV above that.", "The rest of the states lies in shells that aren't named, such as most elements' outer s, or in no orbital, as between the atoms. At the conduction-band bottom it is so large that the named shells are a poor description. Most metals' empty p shells aren't projected on, so their neighbours' counts and shares take in part of that weight.", "The remaining notes are on the crystal's structure and ground state.", "An estimate puts this formula's other structure higher. It rests on a stored DFT result in our DFT code's r²SCAN+rVV10, shifted by a fit to the scale of our DFT code's r²SCAN. Only the shift depends on a structure that a learned potential relaxed."]}, "run_times": {"this_property": ["Our DFT code, r²SCAN single point with density of states, 2 runs (52 atoms, 3×3×3 k-mesh, 252-point k-mesh for the density of states): 3.8 to 4.2 min each on 16 vCPUs (AMD EPYC).", "Of these, the runs added for the analysis of the shells (methods run: r²SCAN) used 60 vCPU-minutes.", "Of these, the runs added for the analysis of the band edges (methods run: r²SCAN) used 68 vCPU-minutes.", "A calculation may also rest on runs that weren't added for it."]}}